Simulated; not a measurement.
{"formula": "Te2SeO7", "space_group": "Pmn2_1", "property": "point defect", "of": {"defect": "Sn on Te's site"}, "method": {"name": "HSE06 supercell at one k-point, with the atoms held where r²SCAN+rVV10 left them after a search in PBEsol, and corrected for its size", "program": "VASP 6.6.1, with our DFT code for the band gap and the permittivities, and pydefect 0.10.1 for the correction"}, "notes": ["Charges from 0 to −2 were calculated, in a supercell of 80 atoms whose images lie 11.3 Å apart. There, at one mean-value k-point, away from Γ, VASP relaxed eight defect structures with PBEsol, and then, with r²SCAN+rVV10, the best at each charge that the defect held. A relaxation stops, often at its first step in the second functional, once it is predicted to gain under 4 meV more in the first or 8 meV in the second, and that gain is counted. One that runs out of steps may have up to 50 meV left. The size correction (after Kumagai and Oba) uses a static permittivity of 12.2 to 15.3 by axis.", "Only the nearest neighbours are listed, so longer bonds may be left out.", "The remaining notes are on the crystal's structure and ground state.", "The gap in r²SCAN+rVV10 is typically 20 to 30% too narrow, by our tests."], "caution": "Some of these results are doubtful; see the notes after them.", "structure": {"cell": {"a": 8.577, "b": 7.371, "c": 4.768}, "sites": [["Te", "4b", 0.2062, 0.1709, 0], ["Se", "2a", 0, 0.4595, 0.4315], ["O", "2a", 0, 0.103, 0.1293], ["O", "2a", 0, 0.3027, 0.6792], ["O", "2a", 0, 0.6649, 0.5561], ["O", "4b", 0.1588, 0.431, 0.2363], ["O", "4b", 0.2147, 0.9165, 0.8469]], "relaxed_in": "r²SCAN+rVV10", "starting_structure": "a calculated one from the Open Quantum Materials Database"}, "values": {"host_band_gap_eV": 4.55, "stable_charges": null, "transition_levels": [{"charges": "0/-1", "above_valence_band_eV": null, "below_conduction_band_eV": null}, {"charges": "-1/-2", "above_valence_band_eV": null, "below_conduction_band_eV": null}]}, "ground_state": {"method": "r²SCAN+rVV10", "program": "our DFT code", "energy_above_hull_meV_per_atom": 37, "magnetic_order": "none"}, "notes_on_the_results": {"notes": ["VASP then ran HSE06 on four of the defect's structures and on the perfect cell, with the atoms held. Those are the states that were stable in r²SCAN or might become so, and the hybrid hasn't tested any other charge. The valence-band top is the perfect cell's highest level, moved by r²SCAN's step from its k-point to the true top, and the gap of 4.5 eV is HSE06's by our DFT code. These values leave out spin–orbit coupling, which narrows the ground state's gap by 0.04 eV.", "The study in r²SCAN has these doubts. At a charge of −1, but for the move of the conduction-band bottom to HSE06's, electrons are bound hardly more deeply than in the perfect crystal, if at all, and may lie on the host. So that charge isn't counted. Whether a charge more negative than 0 is stable isn't known, since that turns on an energy that this method can't give. The hybrid ran only on its structures, so a level beside a charge of −1 isn't settled here either.", "As the Fermi level rises through the gap, the defect's charge seems to go from 0 to −1, then −2. (0/−1) isn't settled, and came out 2.97 eV above the valence-band top and 1.58 eV below the conduction-band bottom. (−1/−2) isn't settled, and came out 3.34 eV above the valence-band top and 1.21 eV below the conduction-band bottom. No positive state was found to be stable in the gap.", "Counting from the valence-band top, the study from r²SCAN+rVV10's energies, in the same gap, has (0/−1) at 2.66 eV; (−1/−2) at 3.47 eV. Not all of that study's levels are settled.", "At a charge of −2, it has 5 O at 2.18 to 2.66 Å, where Te had 5 O at 1.90 to 2.53 Å. At a charge of −1, with one unpaired electron and 87% of the atoms' spin on two O and one Se, it has 6 O at 2.01 to 2.20 Å, where Te had 4 O at 1.90 to 2.26 Å, and one O atom has moved 1.1 Å towards the defect's site. At a charge of 0, it has 6 O at 2.00 to 2.18 Å, where Te had 4 O at 1.90 to 2.26 Å, and one O atom has moved 0.8 Å towards the defect's site.", "No run was made at a positive charge, since the search stops where PBEsol shows no level of the defect's own for more holes, so such a state isn't ruled out.", "HSE06 often makes so wide a gap too narrow, by a few tenths of an eV or, in the widest, by over 2 eV, so levels may lie further from one edge or both than is given, and one just inside the true gap may be missed."], "on_the_method": {"known_error": "This sort of defect wasn't checked systematically, but donors' levels deeper than 0.1 eV were 0.3 eV from measured ones on average, and anion vacancies' 0.5 eV."}}, "run_times": {"this_property": ["Our DFT code, r²SCAN single point, 2 runs (20 atoms): 11 s (45 k-points) and 34 s (144 k-points) on 4 vCPUs (Intel Xeon).", "Our DFT code, r²SCAN single point with band energies, 2 runs (20 atoms, 45 k-points): 14 s (bands at 47 k-points) and 17 s (bands at 64 k-points) on 16 vCPUs (AMD EPYC).", "Our DFT code, r²SCAN single point with band energies, 2 runs (20 atoms): 16 s (72 k-points, bands at 4 k-points) and 23 s (45 k-points, bands at 10 k-points) on 4 vCPUs (AMD EPYC).", "Our DFT code, HSE06 single point with band energies (20 atoms, 24 k-points, bands at 4 k-points): 1.8 min on 16 vCPUs (AMD EPYC).", "Our DFT code, r²SCAN DFPT Γ-point phonons, permittivity and Born charges with their ground state (20 atoms, 45 k-points, further k-points of its own for the field's response): 56 s on 16 vCPUs (AMD EPYC).", "pydefect, finite-size charge corrections, 19 runs: 2 to 3 s each on 4 vCPUs, summing to 42 s.", "Its runs, timed or not, include those on the perfect crystal, and the semilocal search for the defect's structures."]}}